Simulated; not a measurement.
{"material": "amorphous Hf₇₂La₁₇Ti₁₁ oxide", "family": "amorphous high-κ oxides", "design": {"base": "Hf", "second": "Ti", "second_percent": 11, "third": "La", "third_percent": 17, "fourth": null, "fourth_percent": 0, "nitrogen": 0}, "nominal_atomic_percent": {"Hf": 24.7, "La": 5.83, "O": 65.69, "Ti": 3.77}, "method": "The learned potential PET-MAD-S 1.6 cooled 6 melts of about 102 atoms (starting temperature 4300 to 4500 K) at 94 to 98 K/ps, with its pressure corrected to DFT's, to 45% of their starting temperature, and then to 300 K in a few ps. r²SCAN+rVV10 then relaxed each glass's atoms and volume at 0 K. Springs kept the hot anions from pairing. So fast a quench leaves more disorder than a real glass has, and the composition may really crystallise or unmix. VASP then calculated the cells in r²SCAN+rVV10 at one k-point, without spin. A cell counts as relaxed if no force is over 0.15 eV/Å. A learned potential proposes how the ions follow a strain or a field, and directions in which it slides are pinned. That can leave one cell's modulus a fifth too high. The moduli are Voigt's averages, an upper bound. Neighbours are counted within 1.32 times the cation's usual distance to its three nearest anions, and their means are over the cations. The mean bond length averages each kind of bond's median. The formation energy is from the elements' crystals and molecules, whose runs had their own cutoff and k-meshes, with no correction. The electrons' responses are plain r²SCAN's. The spectrum is of independent electrons on a finer mesh, with the empty bands raised by HSE06's shift. Tauc's line is fitted where α is 30,000 to 200,000 per cm, and no gap is given where it ends well below the cells' lowest transitions. The index is at 633 nm, from ε∞ in a finite field, with that spectrum's dispersion.", "check_against_measurements": {"summary": "Against measurements on dense films and bulk glasses of oxides and oxynitrides, this method's mean error, and its root-mean-square error in a change, were: density 1% low and 5% (45 cases); Young's modulus 18% low and 21% (29 cases); index 1% high and 3% (34 cases); dielectric constant κ 3% low and 37% (76 cases); Tauc gap 13% low and 23% (31 cases, and 1 with no value). Over amorphous materials of all sorts, they were 1% high and 2% for 50 bond lengths, and 1% high and 13% for 53 coordination numbers. No formation energy or thermal conductivity was compared.", "properties": {"density": {"bar": "met", "least_change_taken_as_resolved": "12%"}, "Young's modulus": {"bar": "missed, with an error in a change of 21% (23% among films), against a bar of 11% and 64% for predicting no change", "least_change_taken_as_resolved": "26%"}, "refractive index": {"bar": "missed, with an error in a change of 4.1% among films, against a bar of 3.5% and 19% for predicting no change", "least_change_taken_as_resolved": "7%"}, "dielectric constant κ": {"bar": "missed, with an error in a change of 37% (45% among films), against a bar of 15% and 90% for predicting no change", "least_change_taken_as_resolved": "57%"}, "Tauc gap": {"bar": "missed, with an error in a change of 23%, against a bar of 9% and 39% for predicting no change", "least_change_taken_as_resolved": "26%"}, "mean bond length": {"bar": "missed, with an error in a change of 2.7% among films, against a bar of 2% and 22% for predicting no change", "least_change_taken_as_resolved": "4%"}, "mean coordination number": {"bar": "missed, with an error in a change of 13% (15% among films), against a bar of 10% and 69% for predicting no change", "least_change_taken_as_resolved": "17%"}}}, "density_g_per_cm3": {"mean": 8.275, "standard_error": 0.029, "cells": 6}, "youngs_modulus_gpa": {"mean": 126.62, "standard_error": 4.554, "cells": 6}, "refractive_index": {"mean": 2.103, "standard_error": 0.005, "cells": 4}, "static_dielectric_constant": {"mean": 21.924, "standard_error": 0.797, "cells": 4}, "tauc_gap_ev": {"mean": 4.423, "standard_error": 0.015, "cells": 4}, "mean_coordination": {"mean": 6.383, "standard_error": 0.031, "cells": 6}, "mean_bond_length_angstrom": {"mean": 2.17, "standard_error": 0.004, "cells": 6}, "formation_energy_ev_per_atom": {"mean": -3.707, "standard_error": 0.004, "cells": 6}, "reuss_lower_bound_on_youngs_modulus_gpa": 110.696, "neighbours": {"Hf": {"O": {"number": 6.247, "median_distance_angstrom": 2.097}}, "La": {"O": {"number": 7.556, "median_distance_angstrom": 2.529}}, "O": {"Hf": {"number": 2.342, "median_distance_angstrom": 2.097}, "La": {"number": 0.68, "median_distance_angstrom": 2.529}, "Ti": {"number": 0.312, "median_distance_angstrom": 1.932}}, "Ti": {"O": {"number": 5.435, "median_distance_angstrom": 1.932}}}, "spectrum": {"note": "Near and below the gap it includes the defect states that so fast a quench leaves.", "photon_energy_ev": [3.4, 3.9, 4.4, 4.9, 5.4, 5.9, 6.4, 6.9, 7.4], "epsilon_2": [0.0, 0.0, 0.009, 0.134, 0.591, 1.095, 1.758, 2.84, 4.119]}, "notes_on_the_results": {"remarks": ["HSE06's highest filled and lowest empty levels at Γ, which may be a defect's, lie 4.39, 4.42, 4.34, 4.12 eV apart in the cells. It puts the six levels on each side of the gap 1.22 eV further apart, on average, than r²SCAN does.", "Tauc's line is fitted to the cells' mean r²SCAN spectrum of independent electrons, raised by that much, where α is 30,000 to 200,000 cm⁻¹. α first reaches 10,000 cm⁻¹ at 4.80 eV and 100,000 cm⁻¹ at 5.70 eV.", "The cells' own indices are 2.119, 2.096, 2.096, 2.103, and those cells' mean density is 8.264 g/cm³."]}, "run_times": ["melt and quench on the learned potential PET-MAD-S 1.6 (with VASP's single points, to correct its pressure), 6 runs (99 to 102 atoms): 8,502 to 9,696 s each on 4 vCPUs (AMD EPYC, Intel Xeon).", "r²SCAN+rVV10 relaxation in VASP, 6 runs (99 to 102 atoms): 518 to 4,001 s each on 16 vCPUs (AMD EPYC, Intel Xeon).", "r²SCAN response to a field in VASP, 4 runs (99 to 102 atoms): 2,519 to 3,732 s each on 16 vCPUs (AMD EPYC).", "r²SCAN+rVV10 force constants in VASP, 4 runs (99 to 102 atoms): 1,084 to 4,147 s each on 16 vCPUs (AMD EPYC).", "r²SCAN+rVV10 elastic constants in VASP, 6 runs (99 to 102 atoms): 1,278 to 4,815 s each on 16 vCPUs (AMD EPYC, Intel Xeon).", "HSE06 levels in VASP, 4 runs (99 to 102 atoms): 398 to 451 s each on 16 vCPUs (AMD EPYC, Intel Xeon).", "r²SCAN optical spectrum in VASP, 4 runs (99 to 102 atoms): 704 to 1,319 s each on 16 vCPUs (AMD EPYC, Intel Xeon)."]}